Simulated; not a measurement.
{"formula": "Na2TiF6", "space_group": "P321", "property": "second-order optical susceptibility", "method": {"name": "r²SCAN perturbation theory to third order, for the electrons at low frequency with the ions held", "program": "The DFT code, with our own scripts for the figures over directions", "known_error": "In our tests on 17 crystals with gaps over 1.5 eV in r²SCAN, a main entry was typically 15% from the one measured with infrared light and at worst 3 times it, in NaNO₂, and small entries were far rougher."}, "notes": ["The response has local fields but no excitons, and keeps r²SCAN's own gap, which is about 5.5 eV on its k-mesh, though a mesh can miss the band edges.", "d is half of χ⁽²⁾, in Voigt's notation with x along a and z along c. Symmetry, and Kleinman's at low frequency, gives the entries that aren't listed, and all change sign in the inverted crystal.", "A powder's d is Kurtz and Perry's root mean square over orientations, which ignores phase matching. The largest d is a size, without its sign.", "Miller's ratio is the powder's d over the cube of the mean linear susceptibility.", "The remaining notes are on the crystal's structure and ground state.", "The gap of a halide in r²SCAN is typically 25 to 35% too narrow, by our tests."], "values": {"powder_d_pm_per_V": 0.01, "largest_d_with_pump_and_harmonic_polarised_alike_pm_per_V": 0.02, "light_polarised_for_that_d": "along a", "d_pm_per_V": {"d11": 0.02}, "refractive_indices_for_light_polarised": {"across c": 1.44, "along c": 1.428}, "miller_ratio_pm_per_V": 0.01}, "measured": ["Measured: refractive index 1.419 (hexagonal, at 589 nm, in the basal plane).", "Measured: refractive index 1.412 (hexagonal, at 589 nm, along c)."], "structure": {"cell": {"a": 9.163, "c": 5.076}, "sites": [["Na", "3e", 0.3724, 0, 0], ["Na", "3f", 0.708, 0, 0.5], ["Ti", "1a", 0, 0, 0], ["Ti", "2d", "1/3", "2/3", 0.5001], ["F", "6g", 0.0837, 0.1933, 0.7898], ["F", "6g", 0.1407, 0.5904, 0.7108], ["F", "6g", 0.2252, 0.4728, 0.2897]], "relaxed_in": "r²SCAN", "starting_structure": "a calculated one from the Materials Project"}, "ground_state": {"method": "r²SCAN", "program": "dft", "energy_above_hull_meV_per_atom": 0, "magnetic_order": "none"}, "run_times": {"this_property": ["r²SCAN DFPT Raman tensors and χ⁽²⁾ with their ground state (27 atoms, 12 k-points, 16-point k-mesh for the density and further k-points of its own for the field's response): 44 s on 16 vCPUs (AMD EPYC)."]}}